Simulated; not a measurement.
{"formula": "W5B21", "space_group": "P6_3/m", "property": "relaxed structure and ground state", "method": {"name": "revPBE+D3", "program": "dft", "in_general": "The crystal is relaxed with density functional theory in a plane-wave PAW code, using revPBE+D3, with spin. That is revPBE, a GGA functional, with the D3(BJ) correction for dispersion forces. DFT starts from a learned potential's guess (PET-MAD or PET-OMat) where that lies near the starting structure, and from the starting structure too where the guess goes far. A few collinear magnetic orders are tried wherever a moment survives, and the relaxation keeps the starting symmetry unless such an order lowers it. All this is at 0 K, for perfectly ordered crystals, without zero-point energy, spin–orbit coupling or a Hubbard U.", "caveats": ["The compound usually called WB₄ is really about WB₄.₂, with triangles of B in place of a third of the W on one site, at random. This is an ordered model of it. Stoichiometric WB₄, made under high pressure, is calculated apart."]}, "values": {"volume_Å3_per_atom": 8.32, "density_g_per_cm3": 8.8, "formation_energy_eV_per_atom": -0.265, "band_gap_eV": 0.0, "magnetic_order": "none"}, "structure": {"cell": {"a": 8.911, "c": 6.29}, "sites": [["W", "2a", 0, 0, 0.25], ["W", "2c", "1/3", "2/3", 0.25], ["W", "6h", -0.0014, 0.3352, 0.25], ["B", "6h", 0.5473, 0.3358, 0.25], ["B", "12i", 0.1112, 0.223, 0.0019], ["B", "12i", 0.1108, 0.5539, -0.0048], ["B", "12i", 0.2199, 0.4438, -0.0037]], "relaxed_in": "revPBE+D3", "starting_structure": "a guess, made by ordering the partly filled sites of the structure that Lech et al. measured in 2015", "before_relaxation": {"space_group": "P6_3/m", "cell": {"a": 9.008, "c": 6.336}, "sites": [["W", "2a", 0, 0, 0.25], ["W", "2c", "1/3", "2/3", 0.25], ["W", "6h", 0, 0.3333, 0.25], ["B", "6h", 0.5479, 0.3333, 0.25], ["B", "12i", 0.1106, 0.2211, 0], ["B", "12i", 0.1122, 0.5561, 0], ["B", "12i", 0.2228, 0.4455, 0]]}}, "notes_on_the_results": {"notes": ["Relaxed W₅B₂₁: space group P6_3/m, 52 atoms in the primitive cell, 8.32 Å³ per atom, 8.80 g/cm³", "Neighbours: W1 and W2 have 12 B at 2.32 to 2.35 Å and 3 W at 2.97 to 2.99 Å. W3 has 14 B at 2.30 to 2.61 Å and 2 W at 2.97 and 2.99 Å. B1 has 6 B (2 at 1.80, 2 at 1.82 and 2 at 1.86 Å) and 2 W at 2.56 and 2.61 Å. B2 has 3 B (1 at 1.70 and 2 at 1.72 Å) and 4 W at 2.32 to 2.35 Å. B3 and B4 have 4 B at 1.69 to 1.82 Å and 3 W at 2.30 to 2.35 Å.", "Formation energy: −0.265 eV per atom, from bcc W (space group Im-3m) and α-rhombohedral B (space group R-3m).", "Magnetism: no moments. No lower state came from starting with parallel or opposed spins.", "Band gap (revPBE+D3): none, so it is a metal. The density of states at the Fermi level, averaged over about 0.1 eV, is 0.12 per eV per atom."]}, "run_times": {"this_calculation": ["The learned potential PET-MAD, first guess at the structure, which DFT may not use (52 atoms): 17 s on 4 vCPUs (Intel Xeon).", "revPBE+D3 single point (52 atoms, 36 k-points, spin-polarised): 32 s on 4 vCPUs (AMD EPYC).", "revPBE+D3 single point, 10 runs: from 6 s (52 atoms, 96 k-points, light settings) to 74 s (104 atoms, 48 k-points, spin-polarised, light settings) on 16 vCPUs, summing to 4.7 min.", "revPBE+D3 relaxation (52 atoms, 150 k-points, 6 steps): 22 s on 16 vCPUs (AMD EPYC).", "revPBE+D3 single point with band energies (52 atoms, 175 k-points, bands at 96 k-points): 33 s on 16 vCPUs (AMD EPYC).", "s-dftd3, D3 dispersion energies at several volumes (52 atoms): 1 s on 4 vCPUs (Intel Xeon).", "Together these used 94 vCPU-minutes."]}}